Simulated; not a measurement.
{"series": "Responses to fields and strains: HfO2 with n Mg on cation sites and n anion vacancies, in a cell of 32 formula units, as a (001) film at +2% strain", "what_changes": "the number n", "about": "These values are gathered from the members' own records, and the series may have further members that aren't given here. A pair of members is compared in the methods that have both. The methods disagree on it if two put it in opposite orders, each by more than any stated margin, and it's otherwise too close to tell if one is within that margin. Signs are counted likewise. A percentage is null where the mean size is within the margin. Agreement between methods doesn't show that they're right.", "quantities": [{"quantity": "the polar phase's static permittivity normal to the film", "methods_and_checks": ["DFT, for one domain at 0 K, from structures that the learned potential PET-MAD proposed. Each functional has its own relaxations. Against measurements, the static permittivity of stress-free cells in r²SCAN+rVV10 had errors of −31 to +145% (8 values) in HfO2 and its alloys and −11 to +27% (6 values) in ZrO2 and its alloys."], "members": [{"member": "n = 0 (Hf32O64)", "r²SCAN+rVV10": 23.1, "r²SCAN": 24.3, "PBEsol": 24.2, "LDA": 22.4}, {"member": "n = 1 (Hf31MgO63)", "r²SCAN+rVV10": 23.5, "r²SCAN": 24.8, "PBEsol": 24.7, "LDA": 22.7}, {"member": "n = 2 (Hf30Mg2O62)", "r²SCAN+rVV10": 23.5, "r²SCAN": 24.5, "PBEsol": 24.6, "LDA": 23.0}], "agreement": {"margin": 0.2, "all methods": {"on_each_member's_sign": {"agree": 3, "disagree": 0}, "on_each_pair's_order": {"agree": 1, "disagree": 1, "too_close_to_tell": 1}}, "r²SCAN against r²SCAN+rVV10": {"on_each_member's_sign": {"agree": 3, "disagree": 0}, "on_each_pair's_order": {"agree": 1, "disagree": 0, "too_close_to_tell": 2}, "mean_difference": 1.17, "mean_absolute_difference_as_percent_of_the_mean_size": 5.0, "mean_absolute_difference_in_changes_between_members_as_percent_of_their_mean_size": 75.0}, "PBEsol against r²SCAN+rVV10": {"on_each_member's_sign": {"agree": 3, "disagree": 0}, "on_each_pair's_order": {"agree": 2, "disagree": 0, "too_close_to_tell": 1}, "mean_difference": 1.13, "mean_absolute_difference_as_percent_of_the_mean_size": 4.9, "mean_absolute_difference_in_changes_between_members_as_percent_of_their_mean_size": 25.0}, "LDA against r²SCAN+rVV10": {"on_each_member's_sign": {"agree": 3, "disagree": 0}, "on_each_pair's_order": {"agree": 2, "disagree": 0, "too_close_to_tell": 1}, "mean_difference": -0.667, "mean_absolute_difference_as_percent_of_the_mean_size": 2.9, "mean_absolute_difference_in_changes_between_members_as_percent_of_their_mean_size": 75.0}}}, {"quantity": "the polar phase's e33, in C/m²", "methods_and_checks": ["DFT, for one domain at 0 K, from structures that the learned potential PET-MAD proposed. Each functional has its own relaxations. Signs are for an axis along the polarisation, as counted from the fluorite structure. This quantity wasn't checked against measurements in HfO2 or ZrO2."], "members": [{"member": "n = 0 (Hf32O64)", "r²SCAN+rVV10": -2.03, "r²SCAN": -2.03, "PBEsol": -1.98, "LDA": -2.03}, {"member": "n = 1 (Hf31MgO63)", "r²SCAN+rVV10": -1.91, "r²SCAN": -1.95, "PBEsol": -1.87, "LDA": -1.91}, {"member": "n = 2 (Hf30Mg2O62)", "r²SCAN": -1.39, "PBEsol": -1.38, "LDA": -1.43}]}, {"quantity": "the polar phase's d33 with its plane clamped, in pm/V", "methods_and_checks": ["DFT, for one domain at 0 K, from structures that the learned potential PET-MAD proposed. Each functional has its own relaxations. Signs are for an axis along the polarisation, as counted from the fluorite structure. This quantity wasn't checked against measurements in HfO2 or ZrO2."], "members": [{"member": "n = 0 (Hf32O64)", "r²SCAN+rVV10": -5.47, "r²SCAN": -5.44, "PBEsol": -5.57, "LDA": -5.54}, {"member": "n = 1 (Hf31MgO63)", "r²SCAN+rVV10": -5.3, "r²SCAN": -5.51, "PBEsol": -5.45, "LDA": -5.31}, {"member": "n = 2 (Hf30Mg2O62)", "PBEsol": -3.93, "LDA": -3.91}]}, {"quantity": "the monoclinic phase's static permittivity normal to the film, with its long axis (when stress-free) in the film's plane and its twofold axis in the film's plane", "methods_and_checks": ["DFT, for one domain at 0 K, from structures that the learned potential PET-MAD proposed. Each functional has its own relaxations. Against measurements, the static permittivity of stress-free cells in r²SCAN+rVV10 had errors of −31 to +145% (8 values) in HfO2 and its alloys and −11 to +27% (6 values) in ZrO2 and its alloys."], "members": [{"member": "n = 0 (Hf32O64)", "r²SCAN+rVV10": 19.7, "r²SCAN": 20.2, "PBEsol": 20.9, "LDA": 20.0}, {"member": "n = 1 (Hf31MgO63)", "r²SCAN+rVV10": 19.1, "r²SCAN": 19.5, "PBEsol": 20.3, "LDA": 19.4}, {"member": "n = 2 (Hf30Mg2O62)", "r²SCAN+rVV10": 18.1, "r²SCAN": 18.5, "PBEsol": 19.2, "LDA": 18.3}], "agreement": {"margin": 0.2, "all methods": {"on_each_member's_sign": {"agree": 3, "disagree": 0}, "on_each_pair's_order": {"agree": 3, "disagree": 0}}, "r²SCAN against r²SCAN+rVV10": {"on_each_member's_sign": {"agree": 3, "disagree": 0}, "on_each_pair's_order": {"agree": 3, "disagree": 0}, "mean_difference": 0.433, "mean_absolute_difference_as_percent_of_the_mean_size": 2.3, "mean_absolute_difference_in_changes_between_members_as_percent_of_their_mean_size": 6.3}, "PBEsol against r²SCAN+rVV10": {"on_each_member's_sign": {"agree": 3, "disagree": 0}, "on_each_pair's_order": {"agree": 3, "disagree": 0}, "mean_difference": 1.17, "mean_absolute_difference_as_percent_of_the_mean_size": 6.2, "mean_absolute_difference_in_changes_between_members_as_percent_of_their_mean_size": 6.3}, "LDA against r²SCAN+rVV10": {"on_each_member's_sign": {"agree": 3, "disagree": 0}, "on_each_pair's_order": {"agree": 3, "disagree": 0}, "mean_difference": 0.267, "mean_absolute_difference_in_changes_between_members_as_percent_of_their_mean_size": 6.3}}}]}